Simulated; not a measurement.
{"material": "anatase TiO₂ with 1 Y for Ti and 1 Sb for Ti in 16 formula units, in the lowest arrangement found, stress-free", "wanted": "its permittivity, soft modes and gap, as a capacitor's dielectric", "series": ["anatase TiO₂ with 1 M for Ti and 1 Sb for Ti in 16 formula units, in the lowest arrangement found, stress-free: M changes", "anatase TiO₂ with 1 Y for Ti in 16 formula units, made neutral, in the lowest arrangement found, stress-free: what makes it neutral changes", "anatase TiO₂ with 1 Y for Ti and 1 M for Ti in 16 formula units, in the lowest arrangement found, stress-free: M changes", "anatase TiO₂ with n times 1 Y for Ti and 1 Sb for Ti, in the lowest arrangement found, stress-free: the share changes"], "method": "Plane-wave PAW DFT in VASP 6.6.1 (a patched build, r10), at 0 K and without spin, in a neutral periodic cell, Ti₁₄YSbO₃₂. It has a cutoff of 600 eV, mostly the GW potentials, a correction for Pulay stress, and 4 k-points, moved a quarter of a step off Γ. The learned potential PET-MAD relaxed all 5 distinct arrangements of the added and missing atoms. It then searched for distortions from 184 shaken starts, and PBEsol relaxed its lowest 6 minima and went on from the lowest. The arrangements had two searches, of which the second and longer favoured symmetric ones, and replaced the first only if PBEsol put it 3 meV per formula unit lower. Each functional relaxed the atoms and the lattice itself, and went on downhill wherever a vibration at Γ was unstable, alone or with a strain, whose stiffness was taken from the learned potential. So only distortions with this cell's period were tried. Force constants are by central differences: along all 141 directions in PBEsol, and along the soft and polar ones (22 in r²SCAN+rVV10 and 24 in the LDA) in the others, with PBEsol's between the rest. Optical permittivities and Born charges are by perturbation theory, which VASP doesn't have for meta-GGAs. So each permittivity that is labelled r²SCAN+rVV10 has that functional's structure and forces, but PBEsol's optical part and Born charges on that structure. For fields of 1 MV/cm, the atoms are relaxed at fixed strain under the field's forces on their zero-field Born charges, with the symmetry that the field leaves. Gaps are on a finer mesh through Γ. A hybrid's is for the r²SCAN+rVV10 structure, as PBEsol's gap there plus the hybrid's change from it on a coarse mesh. The dielectric-dependent hybrid is PBE0 with its share of exact exchange set to 1 over PBEsol's mean optical permittivity there.", "definitions": "Permittivities are relative and at fixed strain, for one domain with classical ions at 0 K, and have no part from moving walls, hopping defects or carriers. a, b and c are the conventional axes of the ideal anatase structure, as this cell deforms them. Where it shears them, values along a, b and c are along the three perpendicular directions that lie nearest to them. A mean is a third of the trace. A numerical range is for every force constant being 0.1 eV/Å² stiffer or softer, and a permittivity is given as over a value where a direction that carries a dipole is too flat to resolve. The permittivity between two fields is the change in electric displacement over the change in field, each applied to the relaxed cell. An axis's soft mode is the lowest transverse vibration that gives at least a tenth of the ions' permittivity along it, or else the one that gives most. Where several give about a tenth, a slight change in the forces can change which that is. A negative frequency is an imaginary one. A polar distortion is one that allows a polarisation which the ions on their ideal sites wouldn't, and may be only a dopant's off-centring. Shifts are from the nearest ideal sites, less the anions' mean shift. Their polarisation has no part from the electrons, and includes that of the atoms that move around a dopant or vacancy, which isn't ferroelectricity. Space groups hold within 0.012 Å, and coordinations are Hoppe's effective ones. A cell's framework is the bonds of the cations on Ti's sites, up to 1.3 times each one's mean length. The cell counts as its phase while it keeps most of the ideal framework's bonds, gains few others, and keeps roughly its shape, so it may be tilted, distorted, or rebuilt around a dopant.", "known_errors": ["Against measurements, where the first method is judged by marks that were set beforehand. In these checks alone, a cell with any polar distortion counts as having a 1/ε of 0, since none of the measured crystals is ferroelectric.", "1/ε of rutile, anatase, SnO₂ and GeO₂ at room temperature, in r²SCAN+rVV10, PBEsol and the LDA: 7 values are off by a mean 27%, 31% and 21%, or with signs −23%, −31% and −19% (mark 20%). That misses.", "1/ε of rutile, titanates and BaZrO₃ under 50 K, in r²SCAN+rVV10, PBEsol and the LDA: 6 values are off by a mean 32%, 49% and 31%, or with signs −27%, −49% and −2.7% (mark 20%). That misses.", "1/ε between undoped oxides or their axes, in r²SCAN+rVV10, PBEsol and the LDA: 20 changes are off by 23%, 24% and 26% of their mean size (mark 50%); the sign is right in 20, 20 and 20 of 20 (mark 80%). That passes. Scored again afterwards, with each polar cell's own permittivity: 20 changes are off by 24%, 26% and 26% of their mean size; the sign is right in 20, 19 and 20 of 20.", "1/ε with doping or alloying, in rutile, perovskites and MgO, where Al in rutile has only a sign, in r²SCAN+rVV10, PBEsol and the LDA: 7 changes are off by 132%, 122% and 136% of their mean size (mark 50%); the sign is right in 8, 5 and 7 of 10 (mark 80%). That misses. Scored again afterwards, with each polar cell's own permittivity: 7 changes are off by 62%, 72% and 63% of their mean size; the sign is right in 8, 6 and 7 of 10.", "SrTiO₃'s permittivity between ±1 MV/cm at room temperature, from a fit that is probably extrapolated, and which of two directions in rutile a field lowers more, in r²SCAN+rVV10, PBEsol and the LDA: 1 value is off by 39%, 54% and 17%, or with signs 39%, 54% and 17% (mark 30%); the sign is right in 1, 1 and 1 of 1 (mark 100%). That misses.", "Undoped oxides' soft modes at room temperature, in r²SCAN+rVV10, PBEsol and the LDA: 11 values are off by a mean 17%, 27% and 15%, or with signs −14%, −27% and −9% (mark 15%). That misses.", "Undoped oxides' lattice constants at room temperature, in r²SCAN+rVV10, PBEsol and the LDA: 12 values are off by a mean 0.2%, 0.3% and 1.2%, or with signs −0.2%, −0.3% and −1.2% (mark 0.5%). That passes.", "Undoped oxides' optical permittivity, which for the first method is PBEsol's on its structure, in r²SCAN+rVV10, PBEsol and the LDA: 7 values are off by a mean 15%, 16% and 15%, or with signs 15%, 16% and 15% (mark 10%). That misses.", "Undoped oxides' gaps, mostly optical ones, in HSE06, the dielectric-dependent hybrid, r²SCAN+rVV10, PBEsol and the LDA: 18 values are off by a mean 8%, 6%, 29%, 42% and 40%, or with signs −2.6%, 3.0%, −29%, −42% and −40% (mark 10%); 11 changes are off by 38%, 20%, 38%, 48% and 43% of their mean size (mark 50%); the sign is right in 10, 11, 10, 9 and 10 of 11 (mark 80%). That passes.", "A ferroelectric cell's permittivity is that of one frozen domain. So a dopant or strain that makes it more polar can lower it here, and yet raise it at room temperature, by bringing the Curie point nearer. No such permittivity has a check against measurements.", "A finer k-mesh moved a soft mode's force constant by up to 0.1 eV/Å² in rutile, anatase and SrTiO₃, which is about 3% of a permittivity of 100, and 30% of one of 1,000. Equivalent axes can differ by as much. Four cases were repeated whole on finer meshes, which moved their gaps by under 1%.", "In the first 63 repeats in Quantum ESPRESSO, with other potentials, PBEsol's 1/ε differed by a median 3%. Soft crystals differed more: KTaO₃'s permittivity was about 330 here and 2,500 there, and BaO's 109 and 75.", "A doped cell is one arrangement, and not an average over them. So the arrangement, and the cell's shape, can decide the sign of a change, and of a trend with the share.", "The learned potential slightly favours polar forms. Of the first 135 cells that were searched again from another seed, two ended lower, by 1 and 4 meV per formula unit. "], "doubts": ["Some of these results are doubtful; see the notes after them."], "static_permittivity_along_a_b_c": {"r²SCAN+rVV10": [54.3, 54.3, 25.3], "PBEsol": [58.5, 58.5, 26.3], "LDA": [71.8, 71.8, 24.2]}, "mean_static_permittivity": {"r²SCAN+rVV10": 44.6, "PBEsol": 47.7, "LDA": 55.9}, "principal_static_permittivities": {"r²SCAN+rVV10": [24.0, 53.6, 56.2], "PBEsol": [25.0, 57.6, 60.6], "LDA": [22.8, 69.2, 75.8]}, "optical_permittivity_along_a_b_c": {"PBEsol on the r²SCAN+rVV10 structure": [6.31, 6.31, 5.8], "PBEsol": [6.3, 6.3, 5.8], "LDA": [6.38, 6.38, 5.81]}, "along b (the most polarisable axis in PBEsol)": {"static_permittivity's_numerical_range": {"r²SCAN+rVV10": [53.2, 55.6], "PBEsol": [57.0, 60.4], "LDA": [66.8, 82.7]}, "permittivity_between_fields_of_±1_MV_per_cm": {"r²SCAN+rVV10": 77.0, "PBEsol": 82.2, "LDA": 69.4}, "polarisation_gained_in_each_field_uC_per_cm2": {"r²SCAN+rVV10": [8.96, 4.5], "PBEsol": [9.5, 4.87], "LDA": [7.36, 4.76]}, "energy_stored_in_each_field_J_per_cm3": {"r²SCAN+rVV10": [2.77, 2.21], "PBEsol": [2.88, 2.41], "LDA": [2.63, 2.25]}}, "soft_mode_along_a_b_c_per_cm": {"r²SCAN+rVV10": [245, 245, 307], "PBEsol": [235, 235, 289], "LDA": [247, 247, 304]}, "its_share_of_the_ions'_permittivity": {"r²SCAN+rVV10": [0.18, 0.18, 0.2], "PBEsol": [0.17, 0.17, 0.13], "LDA": [0.14, 0.14, 0.16]}, "the_cell's_lowest_and_highest_optical_vibration_per_cm": {"PBEsol": [56, 826]}, "gap_eV": {"r²SCAN+rVV10": 2.58, "PBEsol": 2.19, "LDA": 2.15, "HSE06": 3.73, "dielectric-dependent hybrid": 3.66}, "dielectric-dependent_hybrid's_share_of_exact_exchange": 0.163, "space_group": {"r²SCAN+rVV10": "C2, with a polar distortion", "PBEsol": "C2, with a polar distortion", "LDA": "C2, with a polar distortion"}, "a_b_c_A": {"r²SCAN+rVV10": [3.809, 3.809, 9.722], "PBEsol": [3.805, 3.805, 9.75], "LDA": [3.774, 3.774, 9.671]}, "angles_deg": {"r²SCAN+rVV10": [89.9, 90.1, 90.0], "PBEsol": [89.9, 90.1, 90.0], "LDA": [89.9, 90.1, 90.0]}, "volume_per_formula_unit_A3": {"r²SCAN+rVV10": 35.26, "PBEsol": 35.29, "LDA": 34.43}, "mean_polar_shift_of_Ti_along_a_b_c_A": {"r²SCAN+rVV10": [-0.007, -0.007, 0.0], "PBEsol": [-0.008, -0.008, 0.0], "LDA": [-0.006, -0.006, 0.0]}, "polarisation_of_the_ions'_shifts_by_formal_charges_uC_per_cm2": {"r²SCAN+rVV10": 1.8, "PBEsol": 1.9, "LDA": 1.3}, "what_explains_them_in_r²SCAN+rVV10": {"by_element": {"Ti": {"mean_bond_A": 1.947, "shortest_bond_A": 1.842, "coordination": 5.8, "largest_shift_A": 0.14, "mean_PBEsol_born_charge_along_a_b_c_e": [6.27, 6.27, 5.4]}, "Sb": {"mean_bond_A": 1.98, "shortest_bond_A": 1.974, "coordination": 6.0, "largest_shift_A": 0.0, "mean_PBEsol_born_charge_along_a_b_c_e": [5.47, 5.47, 5.36]}, "Y": {"mean_bond_A": 2.161, "shortest_bond_A": 2.122, "coordination": 5.8, "largest_shift_A": 0.01, "mean_PBEsol_born_charge_along_a_b_c_e": [4.3, 4.3, 4.34]}, "O": {"largest_shift_A": 0.25, "mean_PBEsol_born_charge_along_a_b_c_e": [-3.05, -3.05, -2.67]}}, "framework's_bonds": {"ideal": 96, "lost": 0, "new": 0}, "valence_edge": {"over_the_mean_potential_at_the_oxygen_cores_eV": 122.31, "elements'_shares": {"O": 0.96}}, "conduction_edge": {"over_the_mean_potential_at_the_oxygen_cores_eV": 124.88, "elements'_shares": {"Ti": 0.97}}}, "changes": {"from": "anatase TiO₂, stress-free", "1000 over the mean static permittivity": {"r²SCAN+rVV10": 1.4, "PBEsol": 1.6, "LDA": -4.5, "methods_agree_on_the_sign": "no"}, "the permittivity between fields of ±1 MV/cm along the most polarisable axis": {"r²SCAN+rVV10": 19.7, "PBEsol": 19.6, "LDA": 16.3, "methods_agree_on_the_sign": "yes"}, "the gap, in eV": {"r²SCAN+rVV10": 0.03, "PBEsol": 0.05, "LDA": 0.04, "HSE06": 0.04, "dielectric-dependent hybrid": 0.16, "methods_agree_on_the_sign": "yes"}}, "r²SCAN+rVV10_structure": {"cell_A": [[7.618, 0.0, -0.01], [0.0, 7.618, 0.01], [-0.012, 0.012, 9.722]], "fractional_positions": {"Ti": "0.0025 0.0028 0.0001; 0.2491 0.2503 0.4873; 0.9890 0.2509 0.2385; 0.2507 0.0072 0.7565; 0.0027 0.5027 0.0000; 0.9919 0.7507 0.2435; 0.2507 0.4919 0.7565; 0.5029 0.0029 0.0000; 0.4891 0.2509 0.2391; 0.7509 0.9891 0.7609; 0.5028 0.5025 0.9999; 0.7503 0.7491 0.5127; 0.5072 0.7507 0.2435; 0.7509 0.4890 0.7615", "Sb": "0.2503 0.7503 0.5000", "Y": "0.7493 0.2493 0.5000", "O": "0.9991 0.9980 0.2026; 0.2498 0.2497 0.7029; 0.0162 0.2512 0.4360; 0.2513 0.9988 0.9569; 0.2499 0.0032 0.5441; 0.0049 0.2511 0.0349; 0.2490 0.2499 0.2739; 0.0032 0.9993 0.7970; 0.9998 0.5036 0.2026; 0.2508 0.7499 0.7047; 0.9972 0.7499 0.4555; 0.2513 0.5042 0.9572; 0.2499 0.4972 0.5445; 0.0042 0.7513 0.0428; 0.2499 0.7508 0.2953; 0.0036 0.4998 0.7974; 0.5000 0.9984 0.2030; 0.7506 0.2495 0.7336; 0.4822 0.2512 0.4374; 0.7511 0.9957 0.9648; 0.7512 0.9822 0.5626; 0.4957 0.2511 0.0352; 0.7495 0.2506 0.2664; 0.4984 0.0000 0.7970; 0.4993 0.5032 0.2030; 0.7499 0.7490 0.7261; 0.5032 0.7499 0.4559; 0.7511 0.5049 0.9651; 0.7512 0.5162 0.5640; 0.4988 0.7513 0.0431; 0.7497 0.7498 0.2971; 0.4980 0.4991 0.7974"}}, "notes_on_the_results": {"doubts": ["In r²SCAN+rVV10 and PBEsol a field of 1 MV/cm seems to switch the cell to another polarisation or form, which may even lie slightly lower, so the permittivity between the fields includes that jump, and may not be reversible.", "In r²SCAN+rVV10, PBEsol and the LDA the cell is polar, so its permittivity may be a frozen ferroelectric's, and far from that at room temperature."]}, "run_times": ["a search with the learned potential PET-MAD (48 atoms): 210 s on 16 vCPUs (Intel Xeon).", "a search with the learned potential PET-MAD (48 atoms): 259 s on 32 vCPUs (AMD EPYC).", "PBEsol relaxation in VASP, 7 runs (48 atoms): 241 to 670 s each on 32 vCPUs (AMD EPYC).", "PBEsol forces on displaced atoms in VASP, 6 runs (48 atoms): 1,983 to 2,794 s each on 32 vCPUs (AMD EPYC).", "r²SCAN+rVV10 relaxation in VASP, 2 runs (48 atoms): 770 to 1,231 s each on 32 vCPUs (AMD EPYC, Intel Xeon).", "PBEsol permittivity and Born charges by perturbation theory in VASP, 2 runs (48 atoms): 2,577 to 3,352 s each on 32 vCPUs (Intel Xeon).", "r²SCAN+rVV10 forces on displaced atoms in VASP, 5 runs (48 atoms): 1,068 to 2,629 s each on 32 vCPUs (AMD EPYC, Intel Xeon).", "r²SCAN+rVV10 relaxation under constant forces in VASP, 5 runs (48 atoms): 1,086 to 1,780 s each on 32 vCPUs (AMD EPYC, Intel Xeon).", "r²SCAN+rVV10 levels on a fine mesh in VASP (48 atoms): 1,606 s on 32 vCPUs (AMD EPYC).", "PBEsol relaxation under constant forces in VASP, 2 runs (48 atoms): 328 to 1,253 s each on 32 vCPUs (Intel Xeon).", "PBEsol levels on a fine mesh in VASP, 2 runs (48 atoms): 803 to 928 s each on 32 vCPUs (AMD EPYC, Intel Xeon).", "LDA relaxation in VASP (48 atoms): 824 s on 32 vCPUs (Intel Xeon).", "LDA forces on displaced atoms in VASP, 3 runs (48 atoms): 403 to 2,360 s each on 32 vCPUs (AMD EPYC).", "LDA permittivity and Born charges by perturbation theory in VASP (48 atoms): 2,228 s on 32 vCPUs (AMD EPYC).", "LDA relaxation under constant forces in VASP, 3 runs (48 atoms): 264 to 1,303 s each on 32 vCPUs (AMD EPYC).", "LDA levels on a fine mesh in VASP (48 atoms): 1,165 s on 32 vCPUs (AMD EPYC).", "HSE06 single point in VASP (48 atoms): 1,526 s on 32 vCPUs (AMD EPYC).", "dielectric-dependent hybrid single point in VASP (48 atoms): 1,176 s on 32 vCPUs (AMD EPYC)."]}